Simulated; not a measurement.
{"formula": "CsBi3Se5", "space_group": "Pnma", "property": "relaxed structure and ground state", "method": {"name": "BEEF-vdW", "program": "VASP 6.6.1", "in_general": "The crystal is relaxed with density functional theory in VASP, a plane-wave PAW code, using BEEF-vdW, a nonlocal van der Waals functional that was trained on molecules, solids and surfaces, with spin. DFT starts from a learned potential's guess (PET-MAD or PET-OMat) where that lies near the starting structure, and from the starting structure too where the guess goes far. A few collinear magnetic orders are tried wherever a moment survives, and the relaxation keeps the starting symmetry unless such an order lowers it. All this is at 0 K, for perfectly ordered crystals, without zero-point energy, spin–orbit coupling or a Hubbard U. VASP gives the energies, forces and stresses, and our own optimiser moves the atoms and the cell, with the stress corrected for the finite cutoff.", "caveats": ["Spin–orbit coupling, which is left out, may narrow or close this gap. In our tests on 266 insulators with bismuth, pooled over methods from PBE and r²SCAN to hybrids and G₀W₀, it took 0.45 eV off the gap in the median, and up to 1.7."]}, "structure": {"cell": {"a": 23.33, "b": 4.255, "c": 12.705}, "sites": [["Cs", "4c", 0.2124, 0.25, 0.0099], ["Bi", "4c", 0.0236, 0.25, 0.1361], ["Bi", "4c", 0.1224, 0.25, 0.6936], ["Bi", "4c", 0.4267, 0.25, 0.9056], ["Se", "4c", 0.0613, 0.25, 0.9151], ["Se", "4c", 0.153, 0.25, 0.4729], ["Se", "4c", 0.3035, 0.25, 0.2493], ["Se", "4c", 0.3901, 0.25, 0.6948], ["Se", "4c", 0.4815, 0.25, 0.1395]], "relaxed_in": "BEEF-vdW", "starting_structure": "a measured one from the Crystallography Open Database", "before_relaxation": {"space_group": "Pnma", "cell": {"a": 22.74, "b": 4.171, "c": 12.472}, "sites": [["Cs", "4c", 0.212, 0.25, 0.0115], ["Bi", "4c", 0.0238, 0.25, 0.1366], ["Bi", "4c", 0.1237, 0.25, 0.6937], ["Bi", "4c", 0.4255, 0.25, 0.9062], ["Se", "4c", 0.0633, 0.25, 0.9154], ["Se", "4c", 0.1561, 0.25, 0.4714], ["Se", "4c", 0.3011, 0.25, 0.2526], ["Se", "4c", 0.388, 0.25, 0.6942], ["Se", "4c", 0.4808, 0.25, 0.139]]}}, "values": {"volume_Å3_per_atom": 35.03, "density_g_per_cm3": 6.08, "formation_energy_eV_per_atom": -0.61, "band_gap_eV": 1.06, "least_direct_gap_eV": 1.15, "magnetic_order": "none"}, "measured": ["Measured at an unlisted temperature: a = 22.740 Å, b = 4.171 Å and c = 12.472 Å (Kim et al., Chemical Communications, 2006; COD 7100873). The relaxed volume is 6.6% larger. In the measured cell, the relaxed fractional coordinates put every atom within 0.08 Å of its measured place."], "notes_on_the_results": {"notes": ["Relaxed CsBi₃Se₅: space group Pnma, 36 atoms in the primitive cell, 35.03 Å³ per atom, 6.08 g/cm³", "Neighbours: Cs has 8 Se at 3.71 to 3.97 Å. Bi1 and Bi3 have 6 Se at 2.81 to 3.23 Å [BiSe₆ octahedron, uneven bonds, angles 84 to 95°]. Bi2 has 6 Se at 2.83 to 3.30 Å [BiSe₆ octahedron, uneven bonds, angles 80 to 97°]. Se1 has 4 Bi (1 at 2.94, 2 at 2.98 and 1 at 3.15 Å) and 1 Cs at 3.72 Å. Se2 and Se4 have 3 Bi at 2.81 to 3.02 Å and 2 Cs at 3.82 to 3.97 Å. Se3 has 2 Bi at 2.83 Å (97° apart) and 3 Cs (1 at 3.71 and 2 at 3.95 Å). Se5 has 6 Bi at 3.02 to 3.30 Å.", "Formation energy: −0.610 eV per atom, from bcc Cs (space group Im-3m), rhombohedral Bi (space group R-3m) and trigonal Se (space group P3_121).", "Magnetism: no moments survive from a start with parallel spins.", "Band gap (BEEF-vdW): 1.06 eV, indirect, from a point near k = (0, 0.13, 0.17) to the zone-boundary point k = (0, 0, 0.5). At their nearest, the two edges' k-points lie 0.26 Å⁻¹ apart. The least direct gap is 1.15 eV, at a point near k = (0.06, 0, 0.47). Spin–orbit coupling, which is left out, may narrow or close this gap. In our tests on 266 insulators with bismuth, pooled over methods from PBE and r²SCAN to hybrids and G₀W₀, it took 0.45 eV off the gap in the median, and up to 1.7. Here k is in the reciprocal axes of the conventional cell."]}, "run_times": {"this_calculation": ["The learned potential PET-MAD, first guess at the structure, which DFT may not use (36 atoms): 13 s on 4 vCPUs (AMD EPYC).", "VASP, BEEF-vdW single point (36 atoms, 6 k-points, spin-polarised, light settings): 7.2 min on 32 vCPUs (AMD EPYC).", "The learned potential PET-OMat, finite-difference Hessian to precondition DFT's relaxation, 3 runs (36 atoms): 12 to 17 s each on 4 vCPUs (AMD EPYC), summing to 43 s.", "VASP, BEEF-vdW relaxation, 3 runs (36 atoms): from 23 min (6 k-points, 3 steps) to 28 min (6 k-points, 4 steps) on 32 vCPUs, summing to 78 min.", "VASP, BEEF-vdW single point with band energies (36 atoms, 10 k-points, bands at 79 k-points): 52 min on 32 vCPUs (Intel Xeon).", "Together these used 73 vCPU-hours."]}}